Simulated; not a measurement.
{"formula": "PrRhGe", "space_group": "Pnma", "property": "orbital make-up of the electronic states", "method": {"name": "r²SCAN, with Löwdin's projections of the states", "program": "our DFT code", "known_error": "In our tests on 61 crystals, our DFT code and VASP agreed within 0.05 eV on a centre and 1 point on a share nine times in ten, but another choice of orbitals often changes a share by 10 to 60% of itself, and typically moves a centre by 0.1 eV, or by 0.3 for an early metal's d and 0.7 for a metal's p."}, "notes": ["Our DFT code projects the states on free atoms' orbitals, made orthogonal by Löwdin's method, and our own script averages over energy, so counts and shares are approximate.", "A shell's centre is the mean energy of the middle 80% of its filled states, over all its element's atoms, and its marks are the means around their 10% and 90% points. Its count includes its share of the bonds, so a formally empty shell has one too.", "Energies are from the Fermi level, and states are counted down to −12 eV, or −17 for Pr 5d, Ge 4s and Ge 4p. A shell may have gaps between its marks, so its centre is a mean and needn't be a level. Weight in a distant band can pull a mark far out, and the centre too.", "Densities of states are of both spins, and are converged to about 5%, except beside narrow peaks and in dips. Those at the Fermi level are averaged over about 0.1 eV, so beside a steep edge they take in its tail.", "The rest of the states lies in shells that aren't named, such as most elements' outer s, or in no orbital, as between the atoms. Most metals' empty p shells aren't projected on, so their neighbours' counts and shares take in part of that weight.", "The d shell of Pr is wide enough to take in part of the neighbours' states, so its weight in the filled states and at the Fermi level can be too high.", "The remaining notes are on the crystal's structure and ground state.", "Pr is calculated as trivalent, with its 4f electrons held in the core, so their moment and levels are left out. Its PAW file is pslibrary's, regenerated with an added f projector that was set by agreement with VASP."], "caution": "The crystal's structure or ground state is in some doubt; see the notes after the results.", "values": {"filled_shells": {"Pr 5d": {"electrons_per_atom": 2.2, "centre_eV": -2.4, "lower_mark_eV": -6.7, "upper_mark_eV": -0.5}, "Rh 4d": {"electrons_per_atom": 8.3, "centre_eV": -2.47, "lower_mark_eV": -3.9, "upper_mark_eV": -1.1}, "Ge 4s": {"electrons_per_atom": 1.4, "centre_eV": -8.91, "lower_mark_eV": -9.4, "upper_mark_eV": -5.8}, "Ge 4p": {"electrons_per_atom": 2.8, "centre_eV": -2.88, "lower_mark_eV": -4.4, "upper_mark_eV": -0.5}}, "states_at_the_fermi_level_per_eV_per_atom": 0.68, "mean_states_per_eV_per_atom_in_ranges_from_the_fermi_level": {"−1.5 to 0 eV": 0.65, "−0.3 to 0 eV": 0.54, "0 to 0.3 eV": 0.67, "0 to 1.5 eV": 0.54}, "shares_at_the_fermi_level_percent": {"Rh 4d": 30, "Pr 5d": 30, "Ge 4p": 30, "Ge 4s": 2, "the rest": 8}, "states_at_the_fermi_level_per_eV_per_atom_of_its_element": {"Pr 5d": 0.61, "Rh 4d": 0.62, "Ge 4s": 0.035, "Ge 4p": 0.61}}, "structure": {"cell": {"a": 7.274, "b": 4.522, "c": 7.416}, "sites": [["Pr", "4c", 0.0193, 0.25, 0.1941], ["Rh", "4c", 0.3177, 0.25, 0.9144], ["Ge", "4c", 0.1849, 0.25, 0.5896]], "relaxed_in": "r²SCAN", "starting_structure": "a calculated one from the Materials Project"}, "ground_state": {"method": "r²SCAN", "program": "our DFT code", "energy_above_hull_meV_per_atom": 28, "magnetic_order_without_4f_moments": "none"}, "notes_on_the_results": {"notes": ["Within 1.5 eV of the Fermi level the density of states, per eV and atom and averaged over about 0.1 eV, is highest (1.03) at −0.65 eV. Within 1.5 eV of the Fermi level it is lowest (0.29) at +1.10 eV.", "The remaining notes are on the crystal's structure and ground state.", "Started from a learned potential's guess instead, DFT relaxes the crystal into another form, with space group Pnma and 20.14 Å³ per atom, which is 12 meV per atom lower.", "Another structure of this formula, one from the Materials Project in space group Pnma too but with its atoms arranged differently, lies 12 meV per atom below the crystal."]}, "run_times": {"this_property": ["Our DFT code, r²SCAN single point with density of states (12 atoms, 200 k-points, 1,215-point k-mesh for the density of states): 39 s on 16 vCPUs (AMD EPYC)."]}}